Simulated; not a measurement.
{"formula": "BaMg2Al2", "space_group": "I4/mmm", "property": "plasma frequency and Fermi velocity", "method": {"name": "r²SCAN", "program": "The DFT code and BoltzTraP2 26.3.1", "known_error": "In our tests on 28 metals, its plasma frequencies missed the measured ones by 13% in the median and were mostly too high, most of all in the magnets Fe and FeSn, at 1.7 and 2.6 times the measured."}, "notes": ["BoltzTraP2 interpolated the bands from 153 irreducible k-points. The sums over the Fermi surface are at 300 K, without spin–orbit coupling. The plasma frequency is Drude's, unscreened. All electrons are taken to have one mean free path λ, which isn't calculated. Correlations that make electrons heavier are left out."], "structure": {"cell": {"a": 4.804, "c": 11.936}, "sites": [["Ba", "2a", 0, 0, 0], ["Mg", "4d", 0, 0.5, 0.25], ["Al", "4e", 0, 0, 0.3894]], "relaxed_in": "r²SCAN", "starting_structure": "a calculated one from the Open Quantum Materials Database"}, "values": {"plasma_frequency_eV": 4.54, "rms_fermi_velocity_1e5_m_per_s": 6.88, "resistivity_times_mean_free_path_1e-16_ohm_m2": 16.9, "lowest_plasma_frequency_eV": 4.09, "highest_plasma_frequency_eV": 5.33, "resistivity_times_mean_free_path_along_best_axis_1e-16_ohm_m2": 13.3, "resistivity_times_mean_free_path_along_worst_axis_1e-16_ohm_m2": 19.4}, "ground_state": {"method": "r²SCAN", "program": "dft", "energy_above_hull_meV_per_atom": 26, "magnetic_order": "none"}, "notes_on_the_results": {"notes": ["The plasma frequency is 4.09 eV in the ab plane and 5.33 along c, with a root mean square of 4.54. On their own k-mesh, these sums have 0.46 states per eV and atom at the Fermi level.", "The resistivity times λ is 19.4 × 10⁻¹⁶ Ω m² in the ab plane and 13.3 along c, with a harmonic mean of 16.9."]}, "run_times": {"this_property": ["r²SCAN single point with band energies, 2 runs (5 atoms, 400 k-points): 9 s (bands at 60 k-points) and 12 s (bands at 153 k-points) on 4 vCPUs (AMD EPYC).", "r²SCAN single point with band energies (5 atoms, 400 k-points, bands at 320 k-points): 7 s on 16 vCPUs (AMD EPYC).", "BoltzTraP2, band interpolation and Boltzmann transport, 2 runs (5 atoms, 5 bands): 6 s (60 irreducible k-points) and 6 s (153 irreducible k-points) on 4 vCPUs (AMD EPYC).", "Together these used 4.1 vCPU-minutes."]}}